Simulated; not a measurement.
{"formula": "Li2ZnGeO4", "space_group": "Pmn2_1", "property": "Seebeck coefficient against doping and temperature", "of": {"carriers": "electrons"}, "method": {"name": "Boltzmann equation at a constant relaxation time, on HSE06's bands with spin–orbit coupling, as our own script fitted them to its levels and r²SCAN's", "program": "The DFT code and BoltzTraP2 26.3.1", "known_error": "In our only tests with gaps over 1 eV in r²SCAN, on three oxides and TiCoSb, whose gaps reach 2.2 eV, it fell short of all 14 measured coefficients, typically by a third."}, "notes": ["BoltzTraP2 interpolated the bands from 113 k-points that symmetry leaves distinct, and misses further points near the edges by about 2 meV.", "Each mass is that of one parabolic band with as many electrons and the same conductivity or Seebeck coefficient.", "The values without an axis are for grains of all orientations side by side.", "While one sign of carrier conducts, the coefficient depends on how the relaxation time changes with energy, and not on its length. The second set of values has scattering in proportion to the density of states, which in doped crystals missed measurements by more, nearly always falling short, and sometimes had the wrong sign.", "The highest power factor is sought among the dopings of 10¹⁷ to 10²¹ per cm³ that give the coefficient the carriers' own sign, and leave the Fermi level within 0.5 eV of the gap.", "Doping only moves the Fermi level in the static crystal's bands, which is crude at 10²¹ per cm³. Phonon drag and polarons are left out, and whether the crystal can be so doped or so heated isn't calculated.", "The remaining notes are on the crystal's structure and ground state.", "The gap in r²SCAN is typically 20 to 30% too narrow, by our tests."], "caution": "Some of these results are doubtful; see the notes after them.", "values": {"net_doping_per_cm3": [1e+18, 1e+19, 1e+20, 1e+21], "seebeck_coefficient_microvolt_per_K": {"300 K": [-377, -189, -56, null], "600 K": [-467, -272, -106, null], "900 K": [-521, -324, -145, null]}, "seebeck_coefficient_with_scattering_by_density_of_states_microvolt_per_K": {"300 K": [-328, -148, -35, null], "600 K": [-418, -226, -72, null], "900 K": [-470, -275, -104, null]}, "seebeck_coefficient_by_axis_microvolt_per_K": {"a": {"300 K": [-377, -189, -56, null], "600 K": [-467, -272, -106, null], "900 K": [-520, -324, -145, null]}, "b": {"300 K": [-377, -189, -56, null], "600 K": [-467, -272, -106, null], "900 K": [-520, -324, -145, null]}, "c": {"300 K": [-377, -189, -57, null], "600 K": [-467, -273, -106, null], "900 K": [-521, -325, -146, null]}}, "conductivity_over_relaxation_time_1e18_per_ohm_m_s": {"300 K": [0.069, 0.68, 6.5, null], "600 K": [0.067, 0.67, 6.4, null], "900 K": [0.065, 0.65, 6.3, null]}, "conductivity_over_relaxation_time_by_axis_1e18_per_ohm_m_s": {"a": {"300 K": [0.077, 0.77, 7.2, null], "600 K": [0.075, 0.75, 7.1, null], "900 K": [0.073, 0.73, 7.0, null]}, "b": {"300 K": [0.062, 0.62, 5.9, null], "600 K": [0.061, 0.6, 5.8, null], "900 K": [0.059, 0.59, 5.7, null]}, "c": {"300 K": [0.067, 0.67, 6.4, null], "600 K": [0.066, 0.65, 6.3, null], "900 K": [0.064, 0.64, 6.2, null]}}, "fermi_level_above_the_conduction_band_bottom_eV": {"300 K": [-0.05, 0.02, 0.19, null], "600 K": [-0.15, -0.02, 0.17, null], "900 K": [-0.27, -0.09, 0.15, null]}, "conductivity_mass_in_electron_masses": {"300 K": [0.41, 0.41, 0.43, null], "600 K": [0.42, 0.42, 0.44, null], "900 K": [0.43, 0.43, 0.45, null]}, "seebeck_mass_in_electron_masses": {"300 K": [0.4, 0.4, 0.41, null], "600 K": [0.41, 0.41, 0.42, null], "900 K": [0.41, 0.41, 0.42, null]}, "highest_power_factor_over_relaxation_time_1e10_W_per_m_K2_s": {"300 K": 2.6, "600 K": 7.3, "900 K": 13}, "doping_at_that_power_factor_per_cm3": {"300 K": 2e+19, "600 K": 7e+19, "900 K": 1e+20}, "seebeck_coefficient_at_that_power_factor_microvolt_per_K": {"300 K": -129, "600 K": -131, "900 K": -135}, "gap_of_these_bands_eV": 5.04}, "structure": {"cell": {"a": 6.229, "b": 5.466, "c": 5.024}, "sites": [["Li", "4b", 0.2491, 0.1663, 0], ["Zn", "2a", 0, 0.3329, 0.4984], ["Ge", "2a", 0, 0.6701, 0.9941], ["O", "2a", 0, 0.3643, 0.1062], ["O", "2a", 0, 0.6699, 0.6437], ["O", "4b", 0.2307, 0.8248, 0.1091]], "relaxed_in": "r²SCAN", "starting_structure": "a calculated one from the Materials Cloud three-dimensional crystals database, as copied in the data set Massive Atomic Diversity"}, "ground_state": {"method": "r²SCAN", "program": "dft", "energy_above_hull_meV_per_atom": 0, "magnetic_order": "none"}, "notes_on_the_results": {"notes": ["The bands are r²SCAN's, corrected by a fit to HSE06's own levels at 41 k-points. Near the edges the fit misses a point that is left out of it by about 6 meV, on average.", "The bands have a gap of 5.04 eV, against a gap of 3.83 eV in r²SCAN with spin–orbit coupling.", "Within 0.3 eV of their bottom, the conduction bands have minima at Γ (one valley).", "A null Seebeck coefficient at one doping is where the Fermi level would lie over 0.5 eV beyond the gap, which wasn't calculated."]}, "run_times": {"this_property": ["r²SCAN+SOC single point with band energies, 5 runs (16 atoms, 54 k-points): from 9 s (bands at 5 k-points) to 21 s (bands at 54 k-points) on 16 vCPUs (AMD EPYC), summing to 77 s.", "Gaussian-process model of a hybrid's correction to the bands, 3 runs: 1 s each on 4 vCPUs (AMD EPYC), summing to 3 s.", "HSE06+SOC single point with band energies, 2 runs (16 atoms, 24 k-points, light settings): 93 s (bands at 13 k-points) and 1.9 min (bands at 18 k-points) on 16 vCPUs (AMD EPYC).", "BoltzTraP2, band interpolation and Boltzmann transport (16 atoms, 22 bands, 113 irreducible k-points): 8 s on 4 vCPUs (AMD EPYC).", "BoltzTraP2, band interpolation and search for valleys (16 atoms, 22 bands, 113 irreducible k-points): 2 s on 4 vCPUs (AMD EPYC).", "Together these used 77 vCPU-minutes."]}}